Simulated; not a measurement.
{"formula": "ScF3", "space_group": "Pm-3m", "property": "band gap", "method": {"name": "HSE06, without phonons or spin–orbit coupling, but for the values that name the coupling", "program": "dft"}, "values": {"band_gap_eV": 8.8, "gap_type": "indirect", "valence_top_at": "R", "conduction_bottom_at": "Γ", "least_direct_gap_eV": 9.31, "least_direct_gap_at": "Γ", "band_gap_with_spin_orbit_eV": 8.78}, "structure": {"cell": {"a": 4.03}, "sites": [["Sc", "1a", 0, 0, 0], ["F", "3d", 0.5, 0, 0]], "relaxed_in": "r²SCAN", "starting_structure": "a calculated one from the Materials Project"}, "ground_state": {"method": "r²SCAN", "program": "dft", "energy_above_hull_meV_per_atom": 0, "band_gap_eV": 6.98, "magnetic_order": "none"}, "notes_on_the_results": {"notes": ["The gap with spin–orbit coupling is HSE06's, less the 0.02 eV that the coupling takes from the gap in r²SCAN on this structure.", "The remaining notes are on the crystal's structure and ground state.", "The crystal's relaxation began in space group R32 with 4 atoms in the primitive cell, and ended within 0.03 Å of the higher symmetry of space group Pm-3m."], "on_the_method": {"known_error": "In our tests on 19 halides to which it gave over 6 eV, HSE06 was 2 eV narrower than the measured gap on average."}}, "run_times": {"this_property": ["HSE06 single point with band energies (4 atoms, 5×5×5 k-mesh, bands at 3 k-points): 6 s on 16 vCPUs (AMD EPYC).", "r²SCAN+SOC single point with band energies (4 atoms, 128 k-points, with a search for the band edges over many further k-points): 6 s on 4 vCPUs (AMD EPYC).", "Together these used 2.0 vCPU-minutes.", "Of these, the runs added for a study of the band edges with spin–orbit coupling (methods run: r²SCAN+SOC) used 24 vCPU-seconds.", "A calculation may also rest on runs that weren't added for it."]}}